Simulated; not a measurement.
{"formula": "CsRbHfCl6", "space_group": "P-31c", "property": "Bader charges", "method": {"name": "r²SCAN+rVV10, with Bader's analysis of the density", "program": "our DFT code", "known_error": "In our tests on over 100 crystals, our DFT code's and VASP's mean charges of an element differed by 0.01 e in the median, and by about 0.3 e at most, in perchlorates, where our DFT code's match a calculation with all the electrons."}, "notes": ["A Bader charge is not an oxidation state: in a salt it's usually smaller, and in an alloy it also counts how the atoms share the space.", "Our own script averages the atoms' charges, and gives any maximum of the density on a bond between two like atoms of a non-metal or metalloid to those atoms.", "The values leave out spin–orbit coupling.", "The remaining notes are on the crystal's structure and ground state.", "The gap of a halide in r²SCAN+rVV10 is typically 25 to 35% too narrow, by our tests."], "structure": {"cell": {"a": 7.945, "c": 11.62}, "sites": [["Cs", "2b", 0, 0, 0], ["Rb", "2c", "1/3", "2/3", 0.25], ["Hf", "2d", "2/3", "1/3", 0.25], ["Cl", "12i", 0.077, 0.4174, 0.6285]], "relaxed_in": "r²SCAN+rVV10", "starting_structure": "a calculated one from the Alexandria database"}, "values": {"mean_charges_e": {"Cs": 0.89, "Rb": 0.89, "Hf": 2.52, "Cl": -0.72}, "mean_basin_volumes_Å3": {"Cs": 38.5, "Rb": 29.2, "Hf": 11.4, "Cl": 34.8}}, "ground_state": {"method": "r²SCAN+rVV10", "program": "our DFT code", "energy_above_hull_meV_per_atom": 93, "magnetic_order": "none"}, "notes_on_the_results": {"notes": ["The basins leave out 9% of the cell, where the density is under 0.001 electrons per bohr³."]}, "run_times": {"this_property": ["Our DFT code, r²SCAN+rVV10 single point with Bader charges (18 atoms, 81 k-points): 22 s on 16 vCPUs (Intel Xeon)."]}}